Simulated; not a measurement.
{"formula": "RbLaGe(CN2)4", "space_group": "I-4", "property": "spin–orbit splittings at the band edges", "method": {"name": "r²SCAN with spin–orbit coupling", "program": "dft", "known_error": "In our tests on 11 semiconductors with no atom heavier than tellurium, r²SCAN's split-off energies were typically 5% under the measured ones (in Carrier and Wei, arXiv:cond-mat/0403409), while its gaps are usually too narrow, and its spin splittings have had only one test against measurement (Sakano et al., arXiv:1205.3005)."}, "notes": ["The bands, and so the gap, were made self-consistent with spin–orbit coupling, with no atom moved.", "Coordinates of k are in the reciprocal axes of the conventional cell.", "The remaining notes are on the crystal's structure and ground state.", "The gap in r²SCAN is typically 20 to 30% too narrow, by our tests."], "values": {"r²SCAN_gap_without_the_coupling_eV": 4.08, "r²SCAN_gap_with_the_coupling_eV": 4.09, "valence_top_at": "zone-boundary point k = (1, 0, 0)", "conduction_bottom_at": "Γ", "valence_spin_splitting_meV": 0, "valence_spin_splitting_coefficient_α_eV_Å": "under 0.05", "conduction_spin_splitting_meV": 0, "conduction_spin_splitting_coefficient_α_eV_Å": "under 0.05"}, "structure": {"cell": {"a": 8.522, "c": 6.993}, "sites": [["Rb", "2a", 0, 0, 0], ["La", "2c", 0, 0.5, 0.25], ["Ge", "2d", 0, 0.5, 0.75], ["C", "8g", 0.1936, 0.2743, 0.6251], ["N", "8g", 0.0947, 0.6326, 0.9198], ["N", "8g", 0.1531, 0.7452, 0.3386]], "relaxed_in": "r²SCAN", "starting_structure": "a calculated one from the Open Quantum Materials Database"}, "ground_state": {"method": "r²SCAN", "program": "dft", "energy_above_hull_meV_per_atom": 32, "magnetic_order": "none"}, "notes_on_the_results": {"notes": ["Without the coupling, neither edge is a threefold level that lies clear of the other bands, so no split-off energy is given.", "Spins at the valence edge: the band's two branches lie within 1 meV of each other. Near the zone-boundary point k = (1, 0, 0) they have no splitting that is linear in k, or one with a coefficient under 0.05 eV Å. The fit gives about 0.012, which is too small to be resolved here.", "Spins at the conduction edge: the band's two branches lie within 1 meV of each other. Near Γ they have no splitting that is linear in k, or one with a coefficient under 0.05 eV Å. The fit gives about 0.032, which is too small to be resolved here."]}, "run_times": {"this_property": ["r²SCAN+SOC single point with band energies (15 atoms, 32 k-points, with a search for the band edges over many further k-points): 19 s on 16 vCPUs (AMD EPYC)."]}}